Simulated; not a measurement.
{"formula": "PbTe", "space_group": "Fm-3m", "property": "lattice thermal conductivity", "of": {"temperature_K": 300}, "method": {"name": "the phonons' Boltzmann equation with three-phonon, four-phonon and isotope scattering, and wave-like tunnelling between branches, on forces from r²SCAN+rVV10", "program": "The DFT code, phono3py 4.13 and FourPhonon 1.3, with our own scripts for the force constants", "known_error": "In our test of r²SCAN near 300 K on 7 crystals with such strongly damped phonons, it was typically a factor of 1.4 from the measured value, and mostly too low."}, "notes": ["The conductivity is a mean over directions, for the perfect lattice as it is at 0 K, whether or not that survives to this temperature.", "The force constants were fitted to the forces in 72 randomly displaced supercells, with Born charges found by perturbation theory with r²SCAN.", "The strongest bonds set the cubic forces' share, which says little of a loosely held atom.", "The carriers' medians are weighted by the heat that each mode carries, and that of the free path needn't be the product of the other two. These medians follow whichever modes still carry the heat, so more scattering can raise them.", "Branches are counted from the lowest at each wavevector.", "The phonons' mesh has 9,261 wavevectors, and a listed mode's share of the heat is that of all its equivalent wavevectors together. The modes nearest Γ also stand for the longer waves that the mesh misses, so their shares, and those of the lowest frequencies, depend on the mesh. The four-phonon rates are sampled at random, so the lifetime and share of a mode that is scattered mostly that way can be far off.", "Tunnelling between branches is in the conductivity, and is left out of the shares of the heat and of the medians. Tunnelling isn't calculated again for any figure in grains, with one isotope or without four-phonon scattering.", "The grains' walls are taken to scatter every phonon.", "Wavevectors q are in the reciprocal axes of the conventional cell.", "The vibrations are calculated without spin–orbit coupling, which can shift them with such heavy atoms.", "The remaining notes are on the crystal's structure and ground state.", "The ground state's two gaps alone don't show whether spin–orbit coupling has inverted the bands.", "Without spin–orbit coupling, the gap in r²SCAN+rVV10 of a compound of Pb, Bi or Po can be far wider than the real one, as it is in PbTe and Bi₂Te₃.", "With spin–orbit coupling a gap in r²SCAN+rVV10 is usually too narrow, unless the bands are inverted, so it needn't be nearer the real one than the gap without."], "caution": "Some of these results are doubtful; see the notes after them.", "values": {"conductivity_W_per_m_K": 1.8, "isotopically_pure_conductivity_W_per_m_K": 1.8, "conductivity_in_100_nm_grains_W_per_m_K": 1.6, "lattice_thermal_diffusivity_mm2_per_s": 1.5, "isochoric_heat_capacity_MJ_per_m3_K": 1.2, "heat_carriers": {"median_free_path_nm": 4.8, "median_speed_km_per_s": 1.5, "median_lifetime_ps": 3.0, "percent_of_heat_capacity_that_carries_half_the_heat": 12}, "frequency_below_which_heat_is_carried_cm-1": {"50%": 41, "90%": 86}, "percent_of_heat_by_frequency_cm-1": {"0 to 10": 4, "10 to 20": 12, "20 to 30": 13, "30 to 40": 18, "40 to 50": 14, "50 to 60": 7, "60 to 70": 7, "70 to 80": 9, "80 to 90": 9, "90 to 100": 5, "over 100": 2}, "percent_of_heat_by_branch": {"1": 28, "2": 21, "3": 26, "4": 10, "5": 10, "6": 5}, "modes_that_carry_the_most_heat": [{"branch": 3, "at": "q = (1/21, 1/21, 1/21)", "equivalent_wavevectors": 8, "frequency_cm-1": 12, "speed_km_per_s": 2.8, "lifetime_ps": 95, "percent_of_heat": 4.1}, {"branch": 1, "at": "q = (2/21, 0, 0)", "equivalent_wavevectors": 6, "frequency_cm-1": 6, "speed_km_per_s": 1.2, "lifetime_ps": 200, "percent_of_heat": 1.1}, {"branch": 2, "at": "q = (2/21, 0, 0)", "equivalent_wavevectors": 6, "frequency_cm-1": 6, "speed_km_per_s": 1.2, "lifetime_ps": 200, "percent_of_heat": 1.1}, {"branch": 2, "at": "q = (1/7, 1/21, 1/21)", "equivalent_wavevectors": 24, "frequency_cm-1": 13, "speed_km_per_s": 2.0, "lifetime_ps": 20, "percent_of_heat": 1.0}, {"branch": 1, "at": "q = (2/21, 2/21, 0)", "equivalent_wavevectors": 12, "frequency_cm-1": 8, "speed_km_per_s": 1.1, "lifetime_ps": 110, "percent_of_heat": 0.9}, {"branch": 3, "at": "q = (2/21, 2/21, 0)", "equivalent_wavevectors": 12, "frequency_cm-1": 21, "speed_km_per_s": 3.0, "lifetime_ps": 15, "percent_of_heat": 0.9}, {"branch": 1, "at": "q = (5/21, 1/7, 1/21)", "equivalent_wavevectors": 48, "frequency_cm-1": 18, "speed_km_per_s": 1.6, "lifetime_ps": 16, "percent_of_heat": 0.9}, {"branch": 3, "at": "q = (1/7, 1/21, 1/21)", "equivalent_wavevectors": 24, "frequency_cm-1": 27, "speed_km_per_s": 3.4, "lifetime_ps": 6.0, "percent_of_heat": 0.8}], "heat_capacity_weighted_anharmonic_linewidth_percent_of_frequency": 5.3, "cubic_forces_at_classical_thermal_displacements_percent_of_harmonic": 27, "four_phonon_percent_of_heat_carrying_phonons_scattering": 20, "tunnelling_percent_of_conductivity": 6}, "measured": ["The measured thermal conductivity of the lattice is 2.5 W/(m K), at 300 K (quoted by Toher et al., arXiv:1407.7789, 2014).", "Defects scatter too, so a real sample's value tends to lie below a perfect crystal's.", "Measured: thermal conductivity 2.3 W/(m K) (300 K, lattice part).", "Measured: thermal conductivity 2.3 W/(m K) (altaite, 298 K).", "Measured: thermal conductivity 2.5 W/(m K) (300 K)."], "structure": {"cell": {"a": 6.492}, "sites": [["Pb", "4a", 0, 0, 0], ["Te", "4b", 0.5, 0.5, 0.5]], "relaxed_in": "r²SCAN+rVV10", "starting_structure": "a measured one from the Crystallography Open Database"}, "ground_state": {"method": "r²SCAN+rVV10", "program": "dft", "energy_above_hull_meV_per_atom": 0, "magnetic_order": "none"}, "notes_on_the_results": {"notes": ["The conductivity would be 34% higher without four-phonon scattering, and 11% lower in the relaxation-time approximation.", "Our own correction for the longest sound waves, which phono3py's mesh samples poorly, gives 4% of the conductivity.", "At 300 K its phonons are strongly damped. Heat then also shifts their frequencies, which is left out, and can change the value by a third or more.", "A separate calculation of its harmonic spectrum, by frozen waves, found no imaginary mode at its own wavevectors."]}, "run_times": {"this_property": ["Drawing of randomly displaced supercells: 1 s on 4 vCPUs (AMD EPYC).", "r²SCAN+rVV10 single point, 76 runs: from 15 s (18 atoms, 20 k-points) to 99 s (32 atoms, 18 k-points) on 16 vCPUs, summing to 53 min.", "r²SCAN DFPT permittivity and Born charges with their ground state (2 atoms, 7×7×7 k-mesh, 12×12×12 k-mesh for the field's response in a reduced basis): 47 s on 4 vCPUs (Intel Xeon).", "phono3py and FourPhonon, phonon Boltzmann transport with three-phonon scattering and randomly sampled four-phonon processes, after a fit of force constants to given forces (2 atoms, 9,261 three-phonon q-points): 3.8 min on 16 vCPUs (AMD EPYC).", "Together these used 15 vCPU-hours."]}}